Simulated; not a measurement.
{"formula": "Ba2Cu3O4F2", "space_group": "I4/mmm", "property": "electric field gradients and quadrupole couplings", "method": {"name": "r²SCAN+U (U = 3 eV on Cu)", "program": "dft", "known_error": "In our tests on 74 crystals, none a known magnet or with a U, 83 quadrupole couplings lay typically 10% from the measured ones, but small ones can be far off, and in four salts with nearly degenerate d orbitals Fe's Mössbauer splittings were mostly 1.6 to 3 times too large."}, "notes": ["The gradients are for atoms at rest. Vzz is the tensor's principal value of largest size. A coupling is the size of eQVzz/h, for the isotope's tabulated quadrupole moment Q (Stone, IAEA, INDC(NDS)-0833, 2021). A site's number counts its element's sites in the structure's order.", "The gradients are those of the magnetic state, whose order, uneven filling of the orbitals or slight distortion can give a site a gradient or an asymmetry that the structure's symmetry forbids. Where it makes a site's atoms differ, the largest is given. An NQR line leaves out the hyperfine field of that order, which would split it.", "The remaining notes are on the crystal's structure and ground state.", "In our tests on ten oxides and oxychlorides of divalent Cu, the gap in r²SCAN with a U missed measured ones by 0.4 eV on average, and was from 1.0 too narrow to 0.4 too wide.", "r²SCAN+U can choose the wrong magnetic order, or give one to a crystal that really has none."], "caution": "Some of these results are doubtful; see the notes after them.", "values": {"sites": {"Ba": {"Vzz_1e21_V_per_m2": 4.64, "asymmetry": 0.0, "isotope": "137Ba", "quadrupole_coupling_size_MHz": 26.5, "highest_NQR_line_MHz": 13.2}, "Cu1": {"Vzz_1e21_V_per_m2": -1.33, "asymmetry": 0.01, "Vzz_axis": "along c", "isotope": "63Cu", "quadrupole_coupling_size_MHz": 7.06, "highest_NQR_line_MHz": 3.53}, "Cu2": {"Vzz_1e21_V_per_m2": -9.72, "asymmetry": 0.02, "Vzz_axis": "along c", "isotope": "63Cu", "quadrupole_coupling_size_MHz": 51.7, "highest_NQR_line_MHz": 25.9}, "O": {"Vzz_1e21_V_per_m2": 6.71, "asymmetry": 0.86, "isotope": "17O", "quadrupole_coupling_size_MHz": 4.15, "highest_NQR_line_MHz": 1.12}, "F": {"Vzz_1e21_V_per_m2": -0.8, "asymmetry": 0.0}}}, "structure": {"cell": {"a": 5.478, "c": 10.694}, "sites": [["Ba", "4e", 0, 0, 0.3176], ["Cu", "2a", 0, 0, 0], ["Cu", "4c", 0, 0.5, 0], ["O", "8h", 0.2477, 0.2477, 0], ["F", "4d", 0, 0.5, 0.25]], "relaxed_in": "r²SCAN+U (U = 3 eV on Cu)", "starting_structure": "a calculated one from the Open Quantum Materials Database"}, "ground_state": {"method": "r²SCAN+U", "program": "dft", "energy_above_hull_meV_per_atom": 30, "magnetic_order": "ferrimagnetic", "kind_of_order_is_decided_in_this_method": false}, "notes_on_the_results": {"notes": ["By Löwdin's projections, Cu1's d orbitals hold 9.31 electrons, and dxy + dx²−y² − (dxz + dyz)/2 − dz² is −0.53, with z along the axis of Vzz; Cu2's d orbitals hold 9.31 electrons, and dxy + dx²−y² − (dxz + dyz)/2 − dz² is −0.60, with z along the axis of Vzz. These counts move charge from anions to cations, so they compare only between sites with like neighbours, and to about 0.03 electron. A positive imbalance makes Vzz more positive, but uneven p orbitals, which aren't counted, often outweigh it.", "Where the asymmetry is near 1, Vzz's sign and axis say little.", "The remaining notes are on the crystal's structure and ground state.", "The magnetic order is undecided, since the lowest states are too close to rank with confidence.", "The electrons with a U may settle in several states, and this is the lowest that a search found in this cell."]}, "run_times": {"this_property": ["r²SCAN+U single point with electric field gradients (11 atoms, 256 k-points, spin-polarised): 57 s on 4 vCPUs (AMD EPYC).", "r²SCAN+U single point (11 atoms, 256 k-points, spin-polarised): 64 s on 4 vCPUs (AMD EPYC).", "Together these used 8.1 vCPU-minutes."]}}